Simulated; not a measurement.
{"formula": "BaCuSi2O6", "space_group": "I4/mmm", "property": "Raman spectrum", "method": {"name": "harmonic modes at Γ, from force constants by displacements in r²SCAN, and Raman tensors by perturbation theory in PBEsol, with Placzek's formula for a powder's areas at 532 nm and 300 K, off resonance", "program": "The DFT code, with our own scripts for the modes, their symmetries and their areas", "known_error": "In our tests on 11 magnets with a gap, ten of them with a U, half of 62 measured Raman lines were met within 1.2%, and nine in ten within 3.8%."}, "notes": ["Strongest means of largest area. Widths aren't calculated, and a narrow line may stand taller.", "At third order the DFT code takes a magnet only in a GGA without a U, whose gap is usually far too narrow, and the response may then be several times too large. So the lines' areas, the permittivity and any longitudinal frequency are unsettled, and nothing that rests on them counts as a value.", "Only a few kinds of bond are examined in naming a mode's motion, so it may also stretch others.", "Scattering by magnons is left out.", "Wavevectors q are in the reciprocal axes of the conventional cell.", "The remaining notes are on the crystal's structure and ground state.", "r²SCAN can choose the wrong magnetic order, or give one to a crystal that really has none."], "caution": "Some of these results are doubtful; see the notes after them.", "structure": {"cell": {"a": 7.117, "c": 10.972}, "sites": [["Ba", "4d", 0, 0.5, 0.25], ["Cu", "4e", 0, 0, 0.3762], ["Si", "8h", 0.2264, 0.2264, 0], ["O", "8i", 0.265, 0, 0], ["O", "16m", 0.1916, 0.1916, 0.3743]], "relaxed_in": "r²SCAN", "starting_structure": "a calculated one from the Materials Project"}, "values": {"lines_allowed_by_symmetry": 20, "strongest_line_cm-1": null, "strongest_line_percent_of_area": null, "strongest_line_efficiency_1e-9_per_cm_per_sr": null, "total_efficiency_1e-9_per_cm_per_sr": null, "lines": [{"frequency_cm-1": 73, "symmetry": "B1g", "area_percent_of_strongest": null, "kinetic_energy_and_motion": "Ba 84%, O 15%"}, {"frequency_cm-1": 77, "symmetry": "Eg", "area_percent_of_strongest": null, "kinetic_energy_and_motion": "Ba 98%"}, {"frequency_cm-1": 98, "symmetry": "B1g", "area_percent_of_strongest": null, "kinetic_energy_and_motion": "O 78%, Ba 16%; bends Si₄O₁₂ groups"}, {"frequency_cm-1": 127, "symmetry": "Eg", "area_percent_of_strongest": null, "kinetic_energy_and_motion": "O 76%, Si 21%; turns Si₄O₁₂ groups"}, {"frequency_cm-1": 167, "symmetry": "Eg", "area_percent_of_strongest": null, "kinetic_energy_and_motion": "Cu 59%, O 38%"}, {"frequency_cm-1": 174, "symmetry": "A1g", "area_percent_of_strongest": null, "kinetic_energy_and_motion": "Cu 99%"}, {"frequency_cm-1": 275, "symmetry": "B2g", "area_percent_of_strongest": null, "kinetic_energy_and_motion": "Si 54%, O 46%; bends Si₄O₁₂ groups"}, {"frequency_cm-1": 275, "symmetry": "Eg", "area_percent_of_strongest": null, "kinetic_energy_and_motion": "O 76%, Si 17%; bends Si₄O₁₂ groups"}, {"frequency_cm-1": 344, "symmetry": "Eg", "area_percent_of_strongest": null, "kinetic_energy_and_motion": "O 82%, Cu 17%; bends Si₄O₁₂ groups"}, {"frequency_cm-1": 372, "symmetry": "B1g", "area_percent_of_strongest": null, "kinetic_energy_and_motion": "O 92%; bends Si₄O₁₂ groups"}, {"frequency_cm-1": 426, "symmetry": "A1g", "area_percent_of_strongest": null, "kinetic_energy_and_motion": "O 96%; bends Si₄O₁₂ groups"}, {"frequency_cm-1": 439, "symmetry": "B2g", "area_percent_of_strongest": null, "kinetic_energy_and_motion": "O 86%; bends Si₄O₁₂ groups"}, {"frequency_cm-1": 503, "symmetry": "A1g", "area_percent_of_strongest": null, "kinetic_energy_and_motion": "O 83%, Si 17%; bends Si₄O₁₂ groups"}, {"frequency_cm-1": 559, "symmetry": "Eg", "area_percent_of_strongest": null, "kinetic_energy_and_motion": "O 71%, Si 16%; bends Si₄O₁₂ groups"}, {"frequency_cm-1": 570, "symmetry": "A1g", "area_percent_of_strongest": null, "kinetic_energy_and_motion": "O 53%, Si 46%"}, {"frequency_cm-1": 753, "symmetry": "B1g", "area_percent_of_strongest": null, "kinetic_energy_and_motion": "Si 86%; stretches Si–O"}, {"frequency_cm-1": 871, "symmetry": "B2g", "area_percent_of_strongest": null, "kinetic_energy_and_motion": "O 79%, Si 21%; stretches Si–O symmetrically"}, {"frequency_cm-1": 981, "symmetry": "Eg", "area_percent_of_strongest": null, "kinetic_energy_and_motion": "O 56%, Si 44%; stretches Si–O antisymmetrically"}, {"frequency_cm-1": 988, "symmetry": "A1g", "area_percent_of_strongest": null, "kinetic_energy_and_motion": "O 67%, Si 33%; stretches Si–O symmetrically"}, {"frequency_cm-1": 1099, "symmetry": "B2g", "area_percent_of_strongest": null, "kinetic_energy_and_motion": "O 89%; stretches Si–O"}], "optical_modes_by_where_symmetry_allows_them": {"Raman": "5A1g + 4B1g + 4B2g + 7Eg", "infrared": "5A2u + 8Eu", "neither Raman nor infrared": "A1u + 3A2g + 3B1u + 2B2u"}, "mean_electronic_permittivity_in_PBEsol": null}, "ground_state": {"method": "r²SCAN", "program": "dft", "energy_above_hull_meV_per_atom": 7, "magnetic_order": "antiferromagnetic"}, "notes_on_the_results": {"notes": ["By the unsettled areas, the line of largest area, at 98 cm⁻¹ and of symmetry B1g, has an efficiency of 738 × 10⁻⁹ per cm and steradian, and 44% of the area of all the lines. Together, they have 1673 × 10⁻⁹ per cm and steradian.", "In the vibration at 98 cm⁻¹, with the largest move of an atom taken as 0.1 Å, the first-order changes of length include −0.03 to +0.03 Å for Ba–O (2.92 to 3.21 Å long, and changing most at 3.21).", "For the three strongest lines by the unsettled areas, the sites with at least 15% of the kinetic energy are: O1 (76%) and Ba (16%) in the B1g line at 98 cm⁻¹; O2 (91%) in the B1g line at 372 cm⁻¹; Si (86%) in the B1g line at 753 cm⁻¹. An element's sites are numbered in the structure's order.", "With a least direct gap of only 1.07 eV in PBEsol, the Raman strengths are rough, and in our test a gap of 1.2 eV gave ZnO the wrong strongest line. They grow fast as a gap narrows, so any error in the gap shows in them, and a laser of 2.33 eV that is near the real gap, or above it, gives other strengths, by resonance.", "The lowest frequency is too near zero to tell whether the crystal would distort, since for such a vibration a real one under 30 cm⁻¹ can't be told from an imaginary one.", "An imaginary mode, A2g at 23i cm⁻¹, isn't Raman-active, and so isn't among the lines.", "Its harmonic spectrum, by frozen waves, has a mode of 94i cm⁻¹ at q = (1/2, 1/2, 0), so the crystal may distort at 0 K, and all of this is for the undistorted structure.", "The remaining notes are on the crystal's structure and ground state.", "The crystal lies 7 meV per atom above another structure of this formula, a measured one (COD 2102629) in space group I4_1/acd.", "Without a U, the gap in r²SCAN of a compound with moments on an open d shell can be several times too narrow."]}, "run_times": {"this_property": ["r²SCAN finite-difference Γ-point phonons with their ground state (20 atoms, 75 k-points, spin-polarised): 14 min on 16 vCPUs (AMD EPYC).", "PBEsol single point, 3 runs (20 atoms, spin-polarised): from 21 s (75 k-points) to 36 s (144 k-points) on 4 vCPUs (AMD EPYC), summing to 79 s.", "PBEsol DFPT Raman tensors and χ⁽²⁾ with their ground state, 2 runs (20 atoms, spin-polarised): 13 min (4×4×4 k-mesh, 4×4×4 k-mesh for the field's response in a reduced basis) and 21 min (5×5×5 k-mesh, 6×6×6 k-mesh for the field's response in a reduced basis) on 16 vCPUs (AMD EPYC).", "PBEsol single point with band energies, 2 runs (20 atoms, 144 k-points, spin-polarised): 20 s (bands at 24 k-points) and 26 s (bands at 62 k-points) on 16 vCPUs (AMD EPYC).", "Together these used 13 vCPU-hours."]}}